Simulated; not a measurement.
{"formula": "Ba2Mg6AgAl", "space_group": "R-3m", "property": "orbital make-up of the electronic states", "method": {"name": "r²SCAN, with Löwdin's projections of the states", "program": "our DFT code", "known_error": "In our tests on 61 crystals, our DFT code and VASP agreed within 0.05 eV on a centre and 1 point on a share nine times in ten, but another choice of orbitals often changes a share by 10 to 60% of itself, and typically moves a centre by 0.1 eV, or by 0.3 for an early metal's d and 0.7 for a metal's p."}, "notes": ["Our DFT code projects the states on free atoms' orbitals, made orthogonal by Löwdin's method, and our own script averages over energy, so counts and shares are approximate.", "A shell's centre is the mean energy of the middle 80% of its filled states, over all its element's atoms, and its marks are the means around their 10% and 90% points. Its count includes its share of the bonds, so a formally empty shell has one too.", "Energies are from the Fermi level, and states are counted down to −12 eV, or −17 for Ba 5p and Al 3p. A shell may have gaps between its marks, so its centre is a mean and needn't be a level. Weight in a distant band can pull a mark far out, and the centre too.", "Densities of states are of both spins, and are converged to about 5%, except beside narrow peaks and in dips. Those at the Fermi level are averaged over about 0.1 eV, so beside a steep edge they take in its tail.", "The empty d shell of Ba is projected on for the shares, and not for the counts.", "The d shell of Ba is wide enough to take in part of the neighbours' states, so its weight at the Fermi level can be too high.", "These states are calculated without spin–orbit coupling, which would split Ba 5p."], "caution": "Some of these results are doubtful; see the notes after them.", "values": {"filled_shells": {"Ba 5p": {"electrons_per_atom": 6.0, "centre_eV": -14.41, "lower_mark_eV": -14.5, "upper_mark_eV": -14.3}, "Ag 4d": {"electrons_per_atom": 9.9, "centre_eV": -5.59, "lower_mark_eV": -5.8, "upper_mark_eV": -5.2}, "Al 3p": {"electrons_per_atom": 3.9, "centre_eV": -1.83, "lower_mark_eV": -3.9, "upper_mark_eV": -0.5}}, "states_at_the_fermi_level_per_eV_per_atom": 0.46, "mean_states_per_eV_per_atom_in_ranges_from_the_fermi_level": {"−1.5 to 0 eV": 0.49, "−0.3 to 0 eV": 0.49, "0 to 0.3 eV": 0.41, "0 to 1.5 eV": 0.53}, "shares_at_the_fermi_level_percent": {"Ba 5d": 37, "Al 3p": 8, "Ag 4d": 1, "the rest": 54}, "states_at_the_fermi_level_per_eV_per_atom_of_its_element": {"Ba 5d": 0.86, "Ag 4d": 0.025, "Al 3p": 0.38}}, "structure": {"cell": {"a": 7.271, "c": 19.471}, "sites": [["Ba", "6c", 0, 0, 0.21], ["Mg", "18h", 0.1402, 0.8598, 0.6145], ["Ag", "3a", 0, 0, 0], ["Al", "3b", 0, 0, 0.5]], "relaxed_in": "r²SCAN", "starting_structure": "a calculated one from the Alexandria database"}, "ground_state": {"method": "r²SCAN", "program": "our DFT code", "energy_above_hull_meV_per_atom": 70, "magnetic_order": "none"}, "notes_on_the_results": {"notes": ["Within 1.5 eV of the Fermi level the density of states, per eV and atom and averaged over about 0.1 eV, is highest (0.82) at +1.40 eV. Within 1.5 eV of the Fermi level it is lowest (0.38) at +0.20 eV.", "The rest of the states lies in shells that aren't named, such as most elements' outer s, or in no orbital, as between the atoms. At the Fermi level it is so large that the named shells are a poor description. Most metals' empty p shells aren't projected on, so their neighbours' counts and shares take in part of that weight."]}, "run_times": {"this_property": ["Our DFT code, r²SCAN single point with density of states, 2 runs (10 atoms, 6×6×6 k-mesh, 11×11×11 k-mesh for the density of states): 15 to 23 s each on 16 vCPUs.", "Of these, the runs added for the analysis of the shells (methods run: r²SCAN) used 6.1 vCPU-minutes.", "Of these, the runs added for the analysis of the Fermi level (methods run: r²SCAN) used 4.0 vCPU-minutes.", "A calculation may also rest on runs that weren't added for it."]}}